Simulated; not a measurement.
{"material": "amorphous Dy₀.₆Al₀.₄O₁.₅ on 4H-SiC", "family": "amorphous insulators on GaN and silicon carbide", "design": {"channel": "4H-SiC", "host": "Dy", "guest": "Al", "share": 0.4, "nitrogen": 0}, "what": "one periodic stack of amorphous Dy₀.₆Al₀.₄O₁.₅ and 4H-SiC(0001), with two interfaces", "formula": "Al16Dy24C120H24O72Si120", "method": "Quenched from the melt with the learned potential PET-MAD, and partly relaxed in r²SCAN (our DFT code) with the channel's inner planes held. The barriers use this stack's line-up, HSE06 edges for the channel, and dielectric-dependent PBE0 edges for the vibrating glass. The channel is two mirrored halves, whose backs are capped with hydrogen and face each other across a gap.", "check_against_measurements": {"summary": "Barriers for holes were compared with 18 photoemission values from three groups, mostly of simple oxides on GaN. A change of insulator within one group's values was 0.63 eV off, against 1.03 eV for predicting no change, but among the metal oxides alone it was hardly better than predicting no change. Barriers for electrons failed the same check (1.6 eV off, no better than no change), and oxynitrides, the interface's own dipole and the other properties are unchecked.", "properties": {"barrier for holes": {"bar": "missed, with an error in a change of 0.63 eV, where 0.5 was allowed and predicting no change gives 1.03", "least_change_taken_as_resolved": "0.65 eV"}}, "failed": {"barrier for electrons": "an error in a change of 1.63 eV, against a bar of 0.50 and 1.60 for predicting no change"}}, "known_limit": "Against 12 measured cases on GaN and SiC, ten of this method's conduction edges were within about 0.8 eV, as often high as low. MgO's was about 3 eV too low, and that of an oxide of Al and Ti 1.5 eV too high. So a change in the barrier for electrons between insulators was no better than predicting none. Where our DFT code holds a lanthanide's 4f shell in the core, it uses pslibrary's PAW files with an added f projector. That projector was set by agreement with VASP, so a repeat in VASP isn't wholly independent.", "caveats": ["The learned potential treated Dy as Y. DFT has Dy with its 4f shell in the core, so the edges leave out any 4f levels.", "By our own rule, a cell is partly crystallised if its cations' strongest Bragg peak is over half a perfect crystal's. Glassy ones have 0.15 to 0.4 of it, and some lie between.", "The hybrid's gaps of these glasses can miss those of real films by about 2 eV either way. Silica's is 9.9 eV against a measured 8.9 (Afanas'ev and Stesmans, 2000), and MgO's barriers on GaN are 2.3 eV for holes and 0.1 for electrons, against a measured 1.2 and 2.8 (Supardan and colleagues, 2019)."], "quench_ps": 13.8, "partly_crystallised": false, "strongest_bragg_peak_of_the_cations": 0.196, "barriers_ev": {"electrons": 0.991, "holes": 2.125}, "r2scan_gap_at_one_k_point_ev": 3.118, "largest_force_left_ev_angstrom": 0.111, "structure_from_learned_potential": {"lattice_angstrom": [[9.228, 5.328, 0.0], [-9.228, 5.328, 0.0], [0.0, 0.0, 44.963]], "sites_fractional": [["Si", 0.9998, 0.5052, 0.6105], ["Si", 0.1663, 0.8354, 0.6099], ["Si", 0.0052, 0.0079, 0.609], ["Si", 0.1669, 0.3358, 0.6086], ["Si", 0.332, 0.6681, 0.608], ["Si", 0.3319, 0.1644, 0.6107], ["Si", 0.5002, 0.5009, 0.6091], ["Si", 0.668, 0.835, 0.6099], ["Si", 0.504, 0.0017, 0.61], ["Si", 0.6644, 0.3325, 0.6104], ["Si", 0.834, 0.6763, 0.6092], ["Si", 0.8319, 0.1671, 0.6111], ["C", 0.1654, 0.6692, 0.5954], ["C", 0.3352, 0.0002, 0.5964], ["C", 0.1706, 0.1712, 0.5952], ["C", 0.3335, 0.5012, 0.5947], ["C", 0.5018, 0.8351, 0.5959], ["C", 0.4984, 0.3322, 0.5964], ["C", 0.6655, 0.6689, 0.5954], ["C", 0.8345, 0.0025, 0.596], ["C", 0.6682, 0.1688, 0.5959], ["C", 0.8316, 0.5036, 0.5969], ["C", 0.0026, 0.8388, 0.5954], ["C", 0.998, 0.3352, 0.597], ["Si", 0.1661, 0.6671, 0.5534], ["Si", 0.3338, 1.0, 0.5539], ["Si", 0.1677, 0.1675, 0.5533], ["Si", 0.3333, 0.4999, 0.5531], ["Si", 0.5006, 0.8338, 0.5536], ["Si", 0.4993, 0.3327, 0.5539], ["Si", 0.6663, 0.6671, 0.5534], ["Si", 0.8333, 0.0004, 0.5537], ["Si", 0.6671, 0.1671, 0.5537], ["Si", 0.8329, 0.5005, 0.5541], ["Si", 0.0005, 0.8342, 0.5534], ["Si", 0.9991, 0.3335, 0.554], ["C", 0.1667, 0.5, 0.5396], ["C", 0.3333, 0.8333, 0.5396], ["C", 0.1667, 1.0, 0.5396], ["C", 0.3333, 0.3333, 0.5396], ["C", 0.5, 0.6667, 0.5396], ["C", 0.5, 0.1667, 0.5396], ["C", 0.6667, 0.5, 0.5396], ["C", 0.8333, 0.8333, 0.5396], ["C", 0.6667, 1.0, 0.5396], ["C", 0.8333, 0.3333, 0.5396], ["C", 0.0, 0.6667, 0.5396], ["C", 0.0, 0.1667, 0.5396], ["Si", 0.1667, 0.5, 0.4975], ["Si", 0.3333, 0.8333, 0.4975], ["Si", 0.1667, 1.0, 0.4975], ["Si", 0.3333, 0.3333, 0.4975], ["Si", 0.5, 0.6667, 0.4975], ["Si", 0.5, 0.1667, 0.4975], ["Si", 0.6667, 0.5, 0.4975], ["Si", 0.8333, 0.8333, 0.4975], ["Si", 0.6667, 1.0, 0.4975], ["Si", 0.8333, 0.3333, 0.4975], ["Si", 0.0, 0.6667, 0.4975], ["Si", 0.0, 0.1667, 0.4975], ["C", 0.1667, 0.6667, 0.4835], ["C", 0.3333, 0.0, 0.4835], ["C", 0.1667, 0.1667, 0.4835], ["C", 0.3333, 0.5, 0.4835], ["C", 0.5, 0.8333, 0.4835], ["C", 0.5, 0.3333, 0.4835], ["C", 0.6667, 0.6667, 0.4835], ["C", 0.8333, 0.0, 0.4835], ["C", 0.6667, 0.1667, 0.4835], ["C", 0.8333, 0.5, 0.4835], ["C", 0.0, 0.8333, 0.4835], ["C", 0.0, 0.3333, 0.4835], ["Si", 0.1667, 0.6667, 0.4415], ["Si", 0.3333, 0.0, 0.4415], ["Si", 0.1667, 0.1667, 0.4415], ["Si", 0.3333, 0.5, 0.4415], ["Si", 0.5, 0.8333, 0.4415], ["Si", 0.5, 0.3333, 0.4415], ["Si", 0.6667, 0.6667, 0.4415], ["Si", 0.8333, 0.0, 0.4415], ["Si", 0.6667, 0.1667, 0.4415], ["Si", 0.8333, 0.5, 0.4415], ["Si", 0.0, 0.8333, 0.4415], ["Si", 0.0, 0.3333, 0.4415], ["C", 1.0, 0.5, 0.4276], ["C", 0.1667, 0.8333, 0.4276], ["C", 0.0, 0.0, 0.4276], ["C", 0.1667, 0.3333, 0.4276], ["C", 0.3333, 0.6667, 0.4276], ["C", 0.3333, 0.1667, 0.4276], ["C", 0.5, 0.5, 0.4276], ["C", 0.6667, 0.8333, 0.4276], ["C", 0.5, 1.0, 0.4276], ["C", 0.6667, 0.3333, 0.4276], ["C", 0.8333, 0.6667, 0.4276], ["C", 0.8333, 0.1667, 0.4276], ["Si", 1.0, 0.5, 0.3855], ["Si", 0.1667, 0.8333, 0.3855], ["Si", 0.0, 0.0, 0.3855], ["Si", 0.1667, 0.3333, 0.3855], ["Si", 0.3333, 0.6667, 0.3855], ["Si", 0.3333, 0.1667, 0.3855], ["Si", 0.5, 0.5, 0.3855], ["Si", 0.6667, 0.8333, 0.3855], ["Si", 0.5, 1.0, 0.3855], ["Si", 0.6667, 0.3333, 0.3855], ["Si", 0.8333, 0.6667, 0.3855], ["Si", 0.8333, 0.1667, 0.3855], ["C", 0.1667, 0.6667, 0.3715], ["C", 0.3333, 0.0, 0.3715], ["C", 0.1667, 0.1667, 0.3715], ["C", 0.3333, 0.5, 0.3715], ["C", 0.5, 0.8333, 0.3715], ["C", 0.5, 0.3333, 0.3715], ["C", 0.6667, 0.6667, 0.3715], ["C", 0.8333, 0.0, 0.3715], ["C", 0.6667, 0.1667, 0.3715], ["C", 0.8333, 0.5, 0.3715], ["C", 0.0, 0.8333, 0.3715], ["C", 0.0, 0.3333, 0.3715], ["H", 0.1667, 0.6667, 0.3477], ["H", 0.3333, 0.0, 0.3477], ["H", 0.1667, 0.1667, 0.3477], ["H", 0.3333, 0.5, 0.3477], ["H", 0.5, 0.8333, 0.3477], ["H", 0.5, 0.3333, 0.3477], ["H", 0.6667, 0.6667, 0.3477], ["H", 0.8333, 0.0, 0.3477], ["H", 0.6667, 0.1667, 0.3477], ["H", 0.8333, 0.5, 0.3477], ["H", 0.0, 0.8333, 0.3477], ["H", 0.0, 0.3333, 0.3477], ["Si", 0.0017, 0.5021, 0.0023], ["Si", 0.1653, 0.8307, 0.0012], ["Si", 0.005, 0.0026, 0.9983], ["Si", 0.166, 0.3338, 0.9982], ["Si", 0.3341, 0.6716, 0.9971], ["Si", 0.3346, 0.1688, 0.0007], ["Si", 0.502, 0.5047, 0.9981], ["Si", 0.6668, 0.8384, 0.0022], ["Si", 0.5, 0.0034, 0.998], ["Si", 0.671, 0.3381, 0.9999], ["Si", 0.8321, 0.6724, 0.0007], ["Si", 0.8303, 0.1655, 0.0007], ["C", 0.1684, 0.6674, 0.0143], ["C", 0.3331, 0.0005, 0.0138], ["C", 0.1679, 0.1697, 0.0134], ["C", 0.3332, 0.5021, 0.0115], ["C", 0.4987, 0.8369, 0.0135], ["C", 0.5018, 0.3371, 0.0129], ["C", 0.6655, 0.669, 0.0145], ["C", 0.8377, 0.0027, 0.0137], ["C", 0.6655, 0.1684, 0.0138], ["C", 0.8352, 0.5057, 0.0141], ["C", 0.0001, 0.8355, 0.014], ["C", 0.9998, 0.3332, 0.0142], ["Si", 0.1676, 0.667, 0.0562], ["Si", 0.3337, 0.0, 0.0559], ["Si", 0.1666, 0.1674, 0.0557], ["Si", 0.3333, 0.5005, 0.0549], ["Si", 0.4991, 0.8339, 0.0557], ["Si", 0.5001, 0.3342, 0.0556], ["Si", 0.6661, 0.6666, 0.0563], ["Si", 0.8348, 0.0007, 0.056], ["Si", 0.666, 0.1666, 0.0558], ["Si", 0.8335, 0.5011, 0.0563], ["Si", 0.9999, 0.834, 0.0561], ["Si", 0.0003, 0.333, 0.0561], ["C", 0.1667, 0.5, 0.0699], ["C", 0.3333, 0.8333, 0.0699], ["C", 0.1667, 1.0, 0.0699], ["C", 0.3333, 0.3333, 0.0699], ["C", 0.5, 0.6667, 0.0699], ["C", 0.5, 0.1667, 0.0699], ["C", 0.6667, 0.5, 0.0699], ["C", 0.8333, 0.8333, 0.0699], ["C", 0.6667, 1.0, 0.0699], ["C", 0.8333, 0.3333, 0.0699], ["C", 0.0, 0.6667, 0.0699], ["C", 0.0, 0.1667, 0.0699], ["Si", 0.1667, 0.5, 0.112], ["Si", 0.3333, 0.8333, 0.112], ["Si", 0.1667, 1.0, 0.112], ["Si", 0.3333, 0.3333, 0.112], ["Si", 0.5, 0.6667, 0.112], ["Si", 0.5, 0.1667, 0.112], ["Si", 0.6667, 0.5, 0.112], ["Si", 0.8333, 0.8333, 0.112], ["Si", 0.6667, 1.0, 0.112], ["Si", 0.8333, 0.3333, 0.112], ["Si", 0.0, 0.6667, 0.112], ["Si", 0.0, 0.1667, 0.112], ["C", 0.1667, 0.6667, 0.126], ["C", 0.3333, 0.0, 0.126], ["C", 0.1667, 0.1667, 0.126], ["C", 0.3333, 0.5, 0.126], ["C", 0.5, 0.8333, 0.126], ["C", 0.5, 0.3333, 0.126], ["C", 0.6667, 0.6667, 0.126], ["C", 0.8333, 0.0, 0.126], ["C", 0.6667, 0.1667, 0.126], ["C", 0.8333, 0.5, 0.126], ["C", 0.0, 0.8333, 0.126], ["C", 0.0, 0.3333, 0.126], ["Si", 0.1667, 0.6667, 0.168], ["Si", 0.3333, 0.0, 0.168], ["Si", 0.1667, 0.1667, 0.168], ["Si", 0.3333, 0.5, 0.168], ["Si", 0.5, 0.8333, 0.168], ["Si", 0.5, 0.3333, 0.168], ["Si", 0.6667, 0.6667, 0.168], ["Si", 0.8333, 0.0, 0.168], ["Si", 0.6667, 0.1667, 0.168], ["Si", 0.8333, 0.5, 0.168], ["Si", 0.0, 0.8333, 0.168], ["Si", 0.0, 0.3333, 0.168], ["C", 1.0, 0.5, 0.1819], ["C", 0.1667, 0.8333, 0.1819], ["C", 0.0, 0.0, 0.1819], ["C", 0.1667, 0.3333, 0.1819], ["C", 0.3333, 0.6667, 0.1819], ["C", 0.3333, 0.1667, 0.1819], ["C", 0.5, 0.5, 0.1819], ["C", 0.6667, 0.8333, 0.1819], ["C", 0.5, 1.0, 0.1819], ["C", 0.6667, 0.3333, 0.1819], ["C", 0.8333, 0.6667, 0.1819], ["C", 0.8333, 0.1667, 0.1819], ["Si", 1.0, 0.5, 0.224], ["Si", 0.1667, 0.8333, 0.224], ["Si", 0.0, 0.0, 0.224], ["Si", 0.1667, 0.3333, 0.224], ["Si", 0.3333, 0.6667, 0.224], ["Si", 0.3333, 0.1667, 0.224], ["Si", 0.5, 0.5, 0.224], ["Si", 0.6667, 0.8333, 0.224], ["Si", 0.5, 1.0, 0.224], ["Si", 0.6667, 0.3333, 0.224], ["Si", 0.8333, 0.6667, 0.224], ["Si", 0.8333, 0.1667, 0.224], ["C", 0.1667, 0.6667, 0.238], ["C", 0.3333, 0.0, 0.238], ["C", 0.1667, 0.1667, 0.238], ["C", 0.3333, 0.5, 0.238], ["C", 0.5, 0.8333, 0.238], ["C", 0.5, 0.3333, 0.238], ["C", 0.6667, 0.6667, 0.238], ["C", 0.8333, 0.0, 0.238], ["C", 0.6667, 0.1667, 0.238], ["C", 0.8333, 0.5, 0.238], ["C", 0.0, 0.8333, 0.238], ["C", 0.0, 0.3333, 0.238], ["H", 0.1667, 0.6667, 0.2618], ["H", 0.3333, 0.0, 0.2618], ["H", 0.1667, 0.1667, 0.2618], ["H", 0.3333, 0.5, 0.2618], ["H", 0.5, 0.8333, 0.2618], ["H", 0.5, 0.3333, 0.2618], ["H", 0.6667, 0.6667, 0.2618], ["H", 0.8333, 0.0, 0.2618], ["H", 0.6667, 0.1667, 0.2618], ["H", 0.8333, 0.5, 0.2618], ["H", 0.0, 0.8333, 0.2618], ["H", 0.0, 0.3333, 0.2618], ["O", 0.9996, 0.4903, 0.9654], ["O", 0.0821, 0.6106, 0.832], ["Dy", 0.8981, 0.5614, 0.8592], ["Al", 0.1202, 0.6762, 0.6696], ["O", 0.5933, 0.4871, 0.7669], ["O", 0.4456, 0.8541, 0.8944], ["Dy", 0.5181, 0.5224, 0.7214], ["Dy", 0.6844, 0.9368, 0.738], ["Dy", 0.1512, 0.2712, 0.9001], ["Al", 0.3362, 0.5075, 0.6583], ["Al", 0.1024, 0.1287, 0.838], ["O", 0.5119, 0.4624, 0.8383], ["Dy", 0.9994, 0.8008, 0.7288], ["O", 0.9903, 0.9051, 0.69], ["O", 0.8477, 0.0808, 0.8994], ["O", 0.6717, 0.8407, 0.9658], ["O", 0.6852, 0.3527, 0.9639], ["O", 0.818, 0.6051, 0.8105], ["O", 0.2634, 0.9785, 0.9161], ["O", 0.3697, 0.2697, 0.8973], ["O", 0.9034, 0.3746, 0.7823], ["Dy", 0.6373, 0.9646, 0.9278], ["O", 0.1757, 0.8381, 0.7632], ["O", 0.5239, 0.7148, 0.7401], ["Al", 0.1644, 0.0068, 0.6723], ["Al", 0.755, 0.6578, 0.7761], ["Al", 0.6731, 0.6159, 0.8285], ["O", 0.9719, 0.3546, 0.9131], ["O", 0.6437, 0.7086, 0.8], ["O", 0.4106, 0.7254, 0.8337], ["O", 0.8621, 0.598, 0.7543], ["O", 0.3206, 0.1388, 0.6474], ["O", 0.1419, 0.3247, 0.9612], ["Dy", 0.429, 0.6856, 0.7856], ["Dy", 0.2531, 0.7582, 0.9236], ["Al", 0.6683, 0.9964, 0.668], ["O", 0.4885, 0.5016, 0.6455], ["O", 0.3212, 0.6535, 0.6441], ["O", 0.3334, 0.4958, 0.6961], ["Dy", 0.7805, 0.5169, 0.6767], ["Dy", 0.5241, 0.5164, 0.8872], ["Al", 0.9837, 0.3271, 0.9508], ["O", 0.0317, 0.6506, 0.9004], ["O", 0.6782, 0.8472, 0.6473], ["O", 0.9438, 0.0039, 0.82], ["O", 0.2632, 0.144, 0.8233], ["O", 0.8235, 0.1532, 0.6482], ["O", 0.8301, 0.699, 0.6452], ["Dy", 0.2185, 0.5185, 0.846], ["Dy", 0.3952, 0.3465, 0.7955], ["O", 0.3004, 0.4926, 0.8895], ["O", 0.8466, 0.8393, 0.7599], ["Dy", 0.7613, 0.1826, 0.8159], ["O", 0.1753, 0.3471, 0.6456], ["O", 0.6571, 0.7465, 0.9116], ["O", 0.6748, 0.9858, 0.8473], ["O", 0.0242, 0.0276, 0.645], ["Dy", 0.8642, 0.5378, 0.9339], ["Dy", 0.4909, 0.1543, 0.6804], ["O", 0.9863, 0.6433, 0.6966], ["Al", 0.2072, 0.5223, 0.7169], ["O", 0.6791, 0.4543, 0.9063], ["O", 0.4029, 0.9838, 0.8415], ["O", 0.8329, 0.1688, 0.9641], ["Dy", 0.373, 0.0194, 0.7931], ["Dy", 0.8227, 0.916, 0.8681], ["Al", 0.8203, 0.2304, 0.8904], ["O", 0.8187, 0.6791, 0.9633], ["O", 0.4808, 0.9114, 0.7696], ["O", 0.2013, 0.1665, 0.6998], ["Dy", 0.3428, 0.8541, 0.7277], ["Dy", 0.302, 0.0688, 0.8711], ["O", 0.0013, 0.5229, 0.647], ["O", 0.5052, 0.0129, 0.9616], ["O", 0.8306, 0.0908, 0.774], ["O", 0.65, 0.1633, 0.9073], ["Al", 0.1818, 0.9931, 0.9486], ["O", 0.5727, 0.011, 0.7031], ["O", 0.3284, 0.157, 0.9639], ["O", 0.1602, 0.8336, 0.6471], ["O", 0.0947, 0.2771, 0.8522], ["O", 0.0884, 0.1131, 0.7618], ["O", 0.3293, 0.6854, 0.9615], ["O", 0.7216, 0.6726, 0.6982], ["O", 0.0495, 0.3474, 0.7168], ["Al", 0.9274, 0.9989, 0.7814], ["O", 0.5965, 0.214, 0.7962], ["O", 0.2385, 0.6765, 0.6969], ["O", 0.0808, 0.0397, 0.873], ["O", 0.7963, 0.9807, 0.6934], ["Al", 0.6656, 0.6913, 0.9477], ["O", 0.26, 0.4508, 0.8024], ["Dy", 0.6929, 0.3538, 0.7571], ["Dy", 0.0184, 0.1867, 0.6813], ["Al", 0.4846, 0.8855, 0.8552], ["O", 0.8311, 0.3242, 0.857], ["O", 0.2051, 0.5834, 0.7546], ["Al", 0.246, 0.1892, 0.7381], ["O", 0.3064, 0.3714, 0.7491], ["O", 0.03, 0.0013, 0.962], ["O", 0.7586, 0.6854, 0.8621], ["O", 0.5224, 0.525, 0.9617], ["O", 0.6144, 0.3548, 0.7095], ["O", 0.2767, 0.9714, 0.6986], ["O", 0.3794, 0.1695, 0.7579], ["Al", 0.8131, 0.8253, 0.6734], ["Dy", 0.0343, 0.6141, 0.7851], ["O", 0.6546, 0.3237, 0.6468], ["Dy", 0.52, 0.2345, 0.9301], ["Dy", 0.0757, 0.3272, 0.7655], ["O", 0.5252, 0.0064, 0.6466], ["O", 0.1585, 0.829, 0.9644]]}, "structure_after_r2scan": {"lattice_angstrom": [[9.228, 5.328, 0.0], [-9.228, 5.328, 0.0], [0.0, 0.0, 44.963]], "sites_fractional": [["Si", 0.9983, 0.5018, 0.6104], ["Si", 0.1654, 0.832, 0.6099], ["Si", 0.0039, 0.0042, 0.6092], ["Si", 0.1653, 0.3324, 0.6087], ["Si", 0.3297, 0.6649, 0.6083], ["Si", 0.3309, 0.1614, 0.6108], ["Si", 0.4988, 0.4985, 0.6093], ["Si", 0.6669, 0.8314, 0.6099], ["Si", 0.5033, 0.9987, 0.6099], ["Si", 0.6632, 0.3297, 0.6102], ["Si", 0.8328, 0.6724, 0.6093], ["Si", 0.8307, 0.1638, 0.6112], ["C", 0.1644, 0.6665, 0.5953], ["C", 0.3345, 0.9976, 0.5964], ["C", 0.1692, 0.1683, 0.5953], ["C", 0.3319, 0.499, 0.5948], ["C", 0.5, 0.8315, 0.5961], ["C", 0.4973, 0.3301, 0.5965], ["C", 0.6647, 0.666, 0.5954], ["C", 0.8335, 0.9996, 0.5962], ["C", 0.6673, 0.1661, 0.5958], ["C", 0.8307, 0.5007, 0.5968], ["C", 0.0016, 0.8359, 0.5956], ["C", 0.9969, 0.3323, 0.597], ["Si", 0.1659, 0.6667, 0.5535], ["Si", 0.3337, 0.9994, 0.554], ["Si", 0.1676, 0.1671, 0.5535], ["Si", 0.333, 0.4995, 0.5532], ["Si", 0.5002, 0.833, 0.5537], ["Si", 0.499, 0.3323, 0.554], ["Si", 0.6661, 0.6666, 0.5535], ["Si", 0.8333, 0.9999, 0.5539], ["Si", 0.667, 0.1666, 0.5538], ["Si", 0.8326, 0.5, 0.5541], ["Si", 0.0004, 0.8338, 0.5536], ["Si", 0.9988, 0.3328, 0.5541], ["C", 0.1667, 0.5, 0.5396], ["C", 0.3333, 0.8333, 0.5396], ["C", 0.1667, 1.0, 0.5396], ["C", 0.3333, 0.3333, 0.5396], ["C", 0.5, 0.6667, 0.5396], ["C", 0.5, 0.1667, 0.5396], ["C", 0.6667, 0.5, 0.5396], ["C", 0.8333, 0.8333, 0.5396], ["C", 0.6667, 1.0, 0.5396], ["C", 0.8333, 0.3333, 0.5396], ["C", 0.0, 0.6667, 0.5396], ["C", 0.0, 0.1667, 0.5396], ["Si", 0.1667, 0.5, 0.4975], ["Si", 0.3333, 0.8333, 0.4975], ["Si", 0.1667, 1.0, 0.4975], ["Si", 0.3333, 0.3333, 0.4975], ["Si", 0.5, 0.6667, 0.4975], ["Si", 0.5, 0.1667, 0.4975], ["Si", 0.6667, 0.5, 0.4975], ["Si", 0.8333, 0.8333, 0.4975], ["Si", 0.6667, 1.0, 0.4975], ["Si", 0.8333, 0.3333, 0.4975], ["Si", 0.0, 0.6667, 0.4975], ["Si", 0.0, 0.1667, 0.4975], ["C", 0.1667, 0.6667, 0.4835], ["C", 0.3333, 0.0, 0.4835], ["C", 0.1667, 0.1667, 0.4835], ["C", 0.3333, 0.5, 0.4835], ["C", 0.5, 0.8333, 0.4835], ["C", 0.5, 0.3333, 0.4835], ["C", 0.6667, 0.6667, 0.4835], ["C", 0.8333, 0.0, 0.4835], ["C", 0.6667, 0.1667, 0.4835], ["C", 0.8333, 0.5, 0.4835], ["C", 0.0, 0.8333, 0.4835], ["C", 0.0, 0.3333, 0.4835], ["Si", 0.1667, 0.6667, 0.4415], ["Si", 0.3333, 0.0, 0.4415], ["Si", 0.1667, 0.1667, 0.4415], ["Si", 0.3333, 0.5, 0.4415], ["Si", 0.5, 0.8333, 0.4415], ["Si", 0.5, 0.3333, 0.4415], ["Si", 0.6667, 0.6667, 0.4415], ["Si", 0.8333, 0.0, 0.4415], ["Si", 0.6667, 0.1667, 0.4415], ["Si", 0.8333, 0.5, 0.4415], ["Si", 0.0, 0.8333, 0.4415], ["Si", 0.0, 0.3333, 0.4415], ["C", 1.0, 0.5, 0.4276], ["C", 0.1667, 0.8333, 0.4276], ["C", 0.0, 0.0, 0.4276], ["C", 0.1667, 0.3333, 0.4276], ["C", 0.3333, 0.6667, 0.4276], ["C", 0.3333, 0.1667, 0.4276], ["C", 0.5, 0.5, 0.4276], ["C", 0.6667, 0.8333, 0.4276], ["C", 0.5, 1.0, 0.4276], ["C", 0.6667, 0.3333, 0.4276], ["C", 0.8333, 0.6667, 0.4276], ["C", 0.8333, 0.1667, 0.4276], ["Si", 1.0, 0.5, 0.3855], ["Si", 0.1667, 0.8333, 0.3855], ["Si", 0.0, 0.0, 0.3855], ["Si", 0.1667, 0.3333, 0.3855], ["Si", 0.3333, 0.6667, 0.3855], ["Si", 0.3333, 0.1667, 0.3855], ["Si", 0.5, 0.5, 0.3855], ["Si", 0.6667, 0.8333, 0.3855], ["Si", 0.5, 1.0, 0.3855], ["Si", 0.6667, 0.3333, 0.3855], ["Si", 0.8333, 0.6667, 0.3855], ["Si", 0.8333, 0.1667, 0.3855], ["C", 0.1667, 0.6667, 0.3715], ["C", 0.3333, 0.0, 0.3715], ["C", 0.1667, 0.1667, 0.3715], ["C", 0.3333, 0.5, 0.3715], ["C", 0.5, 0.8333, 0.3715], ["C", 0.5, 0.3333, 0.3715], ["C", 0.6667, 0.6667, 0.3715], ["C", 0.8333, 0.0, 0.3715], ["C", 0.6667, 0.1667, 0.3715], ["C", 0.8333, 0.5, 0.3715], ["C", 0.0, 0.8333, 0.3715], ["C", 0.0, 0.3333, 0.3715], ["H", 0.1667, 0.6667, 0.3477], ["H", 0.3333, 0.0, 0.3477], ["H", 0.1667, 0.1667, 0.3477], ["H", 0.3333, 0.5, 0.3477], ["H", 0.5, 0.8333, 0.3477], ["H", 0.5, 0.3333, 0.3477], ["H", 0.6667, 0.6667, 0.3477], ["H", 0.8333, 0.0, 0.3477], ["H", 0.6667, 0.1667, 0.3477], ["H", 0.8333, 0.5, 0.3477], ["H", 0.0, 0.8333, 0.3477], ["H", 0.0, 0.3333, 0.3477], ["Si", 0.0017, 0.4986, 0.0015], ["Si", 0.1642, 0.8276, 0.0013], ["Si", 0.005, 0.0006, 0.9982], ["Si", 0.1667, 0.3316, 0.9984], ["Si", 0.3345, 0.6692, 0.9973], ["Si", 0.3338, 0.1657, 0.0005], ["Si", 0.5004, 0.5009, 0.9986], ["Si", 0.6665, 0.8362, 0.002], ["Si", 0.5002, 0.0012, 0.9979], ["Si", 0.6695, 0.335, 0.0], ["Si", 0.8312, 0.6709, 0.0009], ["Si", 0.8308, 0.1641, 0.0004], ["C", 0.1676, 0.6644, 0.014], ["C", 0.3326, 0.9978, 0.0136], ["C", 0.168, 0.1677, 0.0134], ["C", 0.333, 0.5002, 0.0118], ["C", 0.499, 0.8351, 0.0135], ["C", 0.5008, 0.3341, 0.013], ["C", 0.6647, 0.667, 0.0146], ["C", 0.8372, 0.0008, 0.0134], ["C", 0.6658, 0.1666, 0.0137], ["C", 0.8354, 0.5037, 0.0135], ["C", 0.9997, 0.8335, 0.0141], ["C", 1.0, 0.3314, 0.0141], ["Si", 0.1673, 0.6662, 0.056], ["Si", 0.3336, 0.9994, 0.0558], ["Si", 0.1666, 0.1669, 0.0556], ["Si", 0.3332, 0.5001, 0.0549], ["Si", 0.4991, 0.8336, 0.0556], ["Si", 0.4997, 0.3334, 0.0556], ["Si", 0.6659, 0.6663, 0.0563], ["Si", 0.8348, 0.0004, 0.0558], ["Si", 0.666, 0.1661, 0.0557], ["Si", 0.8337, 0.5008, 0.056], ["Si", 0.9997, 0.8336, 0.056], ["Si", 0.0002, 0.3327, 0.056], ["C", 0.1667, 0.5, 0.0699], ["C", 0.3333, 0.8333, 0.0699], ["C", 0.1667, 1.0, 0.0699], ["C", 0.3333, 0.3333, 0.0699], ["C", 0.5, 0.6667, 0.0699], ["C", 0.5, 0.1667, 0.0699], ["C", 0.6667, 0.5, 0.0699], ["C", 0.8333, 0.8333, 0.0699], ["C", 0.6667, 1.0, 0.0699], ["C", 0.8333, 0.3333, 0.0699], ["C", 0.0, 0.6667, 0.0699], ["C", 0.0, 0.1667, 0.0699], ["Si", 0.1667, 0.5, 0.112], ["Si", 0.3333, 0.8333, 0.112], ["Si", 0.1667, 1.0, 0.112], ["Si", 0.3333, 0.3333, 0.112], ["Si", 0.5, 0.6667, 0.112], ["Si", 0.5, 0.1667, 0.112], ["Si", 0.6667, 0.5, 0.112], ["Si", 0.8333, 0.8333, 0.112], ["Si", 0.6667, 1.0, 0.112], ["Si", 0.8333, 0.3333, 0.112], ["Si", 0.0, 0.6667, 0.112], ["Si", 0.0, 0.1667, 0.112], ["C", 0.1667, 0.6667, 0.126], ["C", 0.3333, 0.0, 0.126], ["C", 0.1667, 0.1667, 0.126], ["C", 0.3333, 0.5, 0.126], ["C", 0.5, 0.8333, 0.126], ["C", 0.5, 0.3333, 0.126], ["C", 0.6667, 0.6667, 0.126], ["C", 0.8333, 0.0, 0.126], ["C", 0.6667, 0.1667, 0.126], ["C", 0.8333, 0.5, 0.126], ["C", 0.0, 0.8333, 0.126], ["C", 0.0, 0.3333, 0.126], ["Si", 0.1667, 0.6667, 0.168], ["Si", 0.3333, 0.0, 0.168], ["Si", 0.1667, 0.1667, 0.168], ["Si", 0.3333, 0.5, 0.168], ["Si", 0.5, 0.8333, 0.168], ["Si", 0.5, 0.3333, 0.168], ["Si", 0.6667, 0.6667, 0.168], ["Si", 0.8333, 0.0, 0.168], ["Si", 0.6667, 0.1667, 0.168], ["Si", 0.8333, 0.5, 0.168], ["Si", 0.0, 0.8333, 0.168], ["Si", 0.0, 0.3333, 0.168], ["C", 1.0, 0.5, 0.1819], ["C", 0.1667, 0.8333, 0.1819], ["C", 0.0, 0.0, 0.1819], ["C", 0.1667, 0.3333, 0.1819], ["C", 0.3333, 0.6667, 0.1819], ["C", 0.3333, 0.1667, 0.1819], ["C", 0.5, 0.5, 0.1819], ["C", 0.6667, 0.8333, 0.1819], ["C", 0.5, 1.0, 0.1819], ["C", 0.6667, 0.3333, 0.1819], ["C", 0.8333, 0.6667, 0.1819], ["C", 0.8333, 0.1667, 0.1819], ["Si", 1.0, 0.5, 0.224], ["Si", 0.1667, 0.8333, 0.224], ["Si", 0.0, 0.0, 0.224], ["Si", 0.1667, 0.3333, 0.224], ["Si", 0.3333, 0.6667, 0.224], ["Si", 0.3333, 0.1667, 0.224], ["Si", 0.5, 0.5, 0.224], ["Si", 0.6667, 0.8333, 0.224], ["Si", 0.5, 1.0, 0.224], ["Si", 0.6667, 0.3333, 0.224], ["Si", 0.8333, 0.6667, 0.224], ["Si", 0.8333, 0.1667, 0.224], ["C", 0.1667, 0.6667, 0.238], ["C", 0.3333, 0.0, 0.238], ["C", 0.1667, 0.1667, 0.238], ["C", 0.3333, 0.5, 0.238], ["C", 0.5, 0.8333, 0.238], ["C", 0.5, 0.3333, 0.238], ["C", 0.6667, 0.6667, 0.238], ["C", 0.8333, 0.0, 0.238], ["C", 0.6667, 0.1667, 0.238], ["C", 0.8333, 0.5, 0.238], ["C", 0.0, 0.8333, 0.238], ["C", 0.0, 0.3333, 0.238], ["H", 0.1667, 0.6667, 0.2618], ["H", 0.3333, 0.0, 0.2618], ["H", 0.1667, 0.1667, 0.2618], ["H", 0.3333, 0.5, 0.2618], ["H", 0.5, 0.8333, 0.2618], ["H", 0.5, 0.3333, 0.2618], ["H", 0.6667, 0.6667, 0.2618], ["H", 0.8333, 0.0, 0.2618], ["H", 0.6667, 0.1667, 0.2618], ["H", 0.8333, 0.5, 0.2618], ["H", 0.0, 0.8333, 0.2618], ["H", 0.0, 0.3333, 0.2618], ["O", 0.9997, 0.4841, 0.9642], ["O", 0.071, 0.5882, 0.8332], ["Dy", 0.8866, 0.5361, 0.8609], ["Al", 0.1259, 0.6693, 0.6693], ["O", 0.5895, 0.4692, 0.766], ["O", 0.4353, 0.8375, 0.894], ["Dy", 0.5157, 0.5062, 0.7207], ["Dy", 0.6805, 0.9213, 0.7383], ["Dy", 0.1499, 0.2529, 0.8995], ["Al", 0.3322, 0.5023, 0.6586], ["Al", 0.1002, 0.1075, 0.8377], ["O", 0.5101, 0.4406, 0.8382], ["Dy", 0.9955, 0.7861, 0.7291], ["O", 0.9894, 0.8918, 0.69], ["O", 0.836, 0.0547, 0.8992], ["O", 0.6682, 0.8345, 0.9655], ["O", 0.6809, 0.347, 0.9638], ["O", 0.8146, 0.5883, 0.8101], ["O", 0.2598, 0.9659, 0.9163], ["O", 0.3721, 0.2539, 0.8972], ["O", 0.8977, 0.3581, 0.7823], ["Dy", 0.6264, 0.9461, 0.9269], ["O", 0.1728, 0.8223, 0.7631], ["O", 0.523, 0.6978, 0.7402], ["Al", 0.1625, 0.9981, 0.6724], ["Al", 0.7492, 0.6405, 0.7759], ["Al", 0.6693, 0.5957, 0.8283], ["O", 0.9801, 0.3312, 0.9116], ["O", 0.6341, 0.6845, 0.7999], ["O", 0.4005, 0.7058, 0.8333], ["O", 0.8587, 0.5824, 0.7542], ["O", 0.3195, 0.1343, 0.6474], ["O", 0.1454, 0.322, 0.9618], ["Dy", 0.4221, 0.6673, 0.7853], ["Dy", 0.2432, 0.7443, 0.9241], ["Al", 0.669, 0.9893, 0.6682], ["O", 0.4857, 0.5003, 0.6455], ["O", 0.3133, 0.6473, 0.6446], ["O", 0.3297, 0.4847, 0.6963], ["Dy", 0.7849, 0.5103, 0.6766], ["Dy", 0.5227, 0.4985, 0.887], ["Al", 0.9885, 0.3213, 0.9499], ["O", 0.0228, 0.6306, 0.9012], ["O", 0.6761, 0.8404, 0.6473], ["O", 0.9412, 0.9809, 0.82], ["O", 0.2616, 0.1256, 0.8229], ["O", 0.8224, 0.1477, 0.6483], ["O", 0.8281, 0.6914, 0.6453], ["Dy", 0.2108, 0.4981, 0.8462], ["Dy", 0.3923, 0.3298, 0.7954], ["O", 0.2991, 0.4717, 0.8884], ["O", 0.8417, 0.823, 0.7601], ["Dy", 0.7521, 0.1626, 0.8157], ["O", 0.1721, 0.3418, 0.6458], ["O", 0.6492, 0.7268, 0.9114], ["O", 0.6685, 0.962, 0.8466], ["O", 0.0223, 0.0211, 0.6453], ["Dy", 0.856, 0.5327, 0.9356], ["Dy", 0.4914, 0.1468, 0.6797], ["O", 0.9908, 0.6349, 0.6967], ["Al", 0.2057, 0.5112, 0.718], ["O", 0.6826, 0.4366, 0.9049], ["O", 0.4034, 0.9697, 0.8407], ["O", 0.8354, 0.168, 0.9638], ["Dy", 0.3683, 0.0035, 0.7929], ["Dy", 0.8198, 0.8979, 0.8673], ["Al", 0.8199, 0.2104, 0.8904], ["O", 0.815, 0.6769, 0.9634], ["O", 0.4798, 0.8971, 0.7691], ["O", 0.1967, 0.155, 0.6998], ["Dy", 0.3425, 0.8484, 0.7275], ["Dy", 0.3038, 0.0541, 0.8713], ["O", 0.9998, 0.518, 0.6468], ["O", 0.5061, 0.0101, 0.9613], ["O", 0.827, 0.0743, 0.7747], ["O", 0.6492, 0.1479, 0.9069], ["Al", 0.1812, 0.9868, 0.9488], ["O", 0.5737, 0.0023, 0.7032], ["O", 0.3282, 0.1506, 0.9637], ["O", 0.1599, 0.8275, 0.6471], ["O", 0.091, 0.2549, 0.8519], ["O", 0.0857, 0.1001, 0.7622], ["O", 0.3314, 0.6824, 0.9614], ["O", 0.7222, 0.6624, 0.6984], ["O", 0.0467, 0.3363, 0.7175], ["Al", 0.9247, 0.9832, 0.7814], ["O", 0.5911, 0.1978, 0.7956], ["O", 0.2392, 0.6669, 0.698], ["O", 0.0808, 0.0215, 0.8728], ["O", 0.7963, 0.971, 0.6934], ["Al", 0.6586, 0.683, 0.9482], ["O", 0.255, 0.431, 0.8026], ["Dy", 0.6912, 0.3395, 0.7565], ["Dy", 0.0174, 0.1801, 0.6811], ["Al", 0.4784, 0.8661, 0.8548], ["O", 0.8277, 0.3018, 0.8568], ["O", 0.202, 0.567, 0.7558], ["Al", 0.242, 0.1763, 0.7381], ["O", 0.3039, 0.3586, 0.749], ["O", 0.0312, 0.998, 0.9619], ["O", 0.7523, 0.6654, 0.8621], ["O", 0.5193, 0.5178, 0.9622], ["O", 0.6171, 0.3447, 0.7091], ["O", 0.2786, 0.9647, 0.698], ["O", 0.3743, 0.1537, 0.7575], ["Al", 0.8125, 0.8164, 0.6736], ["Dy", 0.027, 0.5973, 0.7861], ["O", 0.6533, 0.3198, 0.6466], ["Dy", 0.52, 0.2173, 0.9305], ["Dy", 0.0726, 0.313, 0.7662], ["O", 0.5257, 0.0014, 0.6466], ["O", 0.1548, 0.8217, 0.9644]]}, "definitions": "The barrier for holes is the channel's valence edge less the insulator's, and that for electrons is the insulator's conduction edge less the channel's. By our own rule, the glass's valence edge passes over one filled level for every 20 anions, which in oxides usually puts it 0.2 to 0.7 eV under the highest, and with nitrogen can put it further. Its conduction edge passes over up to as many empty levels that are spread over fewer than ten atoms.", "run_times": ["r²SCAN and HSE06 on the channel's crystal in our DFT code (8 atoms): 8 s on 16 vCPUs (Intel Xeon).", "melt, quench and vibrations of the glass with PET-MAD, 6 runs (105 atoms): 849 to 992 s each on 4 vCPUs (Intel Xeon).", "r²SCAN relaxation of the glass in our DFT code, 6 runs (105 atoms): 105 to 225 s each on 16 vCPUs (AMD EPYC).", "levels of the glass in our DFT code, once with HSE06 and twice with dielectric-dependent PBE0, 6 runs (105 atoms): 198 to 584 s each on 16 vCPUs (AMD EPYC, Intel Xeon).", "melt and quench of the insulator on the channel with PET-MAD, 10 runs (280 atoms): 1,098 to 1,620 s each on 16 vCPUs (AMD EPYC).", "r²SCAN relaxation of the stack in our DFT code, 10 runs (376 atoms): 215 to 518 s each on 16 vCPUs (Intel Xeon)."]}